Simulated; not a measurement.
{"formula": "C4H10O6Zn", "space_group": "C2/c", "property": "band gap", "method": {"name": "HSE06, without phonons or spin–orbit coupling, but for the values that name the coupling", "program": "dft", "known_error": "In our tests on crystals of molecules or rare-gas atoms, HSE06's gap was 2 to 4.6 eV narrower than our G₀W₀'s and 3.8 narrower than one measured band gap, though 0.3 above one edge of absorption."}, "notes": ["Coordinates of k are in the reciprocal axes of the conventional cell."], "caution": "The crystal's structure or ground state is in some doubt; see the notes after the results.", "values": {"band_gap_eV": 7.0, "gap_type": "direct", "valence_top_at": "Γ", "conduction_bottom_at": "Γ", "least_direct_gap_eV": 7.0, "band_gap_with_spin_orbit_eV": 7.0}, "structure": {"cell": {"a": 12.203, "b": 5.527, "c": 10.705, "beta": 91.9}, "sites": [["Zn", "4e", 0, 0.0571, 0.25], ["H", "8f", 0.0903, 0.1692, 0.9375], ["H", "8f", 0.108, 0.3375, 0.8173], ["H", "8f", 0.1067, 0.3342, 0.5264], ["H", "8f", 0.2213, 0.4836, -0.002], ["H", "8f", 0.2238, 0.3203, 0.6301], ["C", "8f", 0.1228, 0.3662, 0.1481], ["C", "8f", 0.1729, 0.4393, 0.5719], ["O", "8f", 0.0805, 0.1807, 0.0935], ["O", "8f", 0.0988, 0.1676, 0.8457], ["O", "8f", 0.1168, 0.3851, 0.2648]], "relaxed_in": "r²SCAN+rVV10", "starting_structure": "a measured one from the Crystallography Open Database"}, "ground_state": {"method": "r²SCAN+rVV10", "program": "dft", "energy_above_hull_meV_per_atom": 68, "band_gap_eV": 5.58, "magnetic_order": "none"}, "notes_on_the_results": {"notes": ["The valence bands are as high at a point near k = (0.29, 0, 0.36), to within 0.01 eV.", "Spin–orbit coupling doesn't change the gap in r²SCAN on this structure, and so is taken not to change HSE06's.", "The remaining notes are on the crystal's structure and ground state.", "Its volume ends 11% smaller and its cell's a ends 12% shorter than in the measured structure from which it began. The calculation leaves out thermal and zero-point expansion."]}, "run_times": {"this_property": ["HSE06 single point with band energies (42 atoms, 24 k-points, bands at 6 k-points): 15 s on 16 vCPUs (AMD EPYC).", "r²SCAN single point (42 atoms, 30 k-points): 6 s on 4 vCPUs (AMD EPYC).", "r²SCAN single point (42 atoms, 108 k-points): 9 s on 16 vCPUs (Intel Xeon).", "r²SCAN single point with band energies, 2 runs (42 atoms, 30 k-points): 7 s (bands at 43 k-points) and 18 s (bands at 64 k-points) on 16 vCPUs (Intel Xeon).", "r²SCAN+SOC single point with band energies (42 atoms, 30 k-points, with a search for the band edges over many further k-points): 17 s on 16 vCPUs (AMD EPYC).", "Together these used 18 vCPU-minutes.", "Of these, the runs added for a study of the band edges with spin–orbit coupling (methods run: r²SCAN, r²SCAN+SOC) used 14 vCPU-minutes.", "A calculation may also rest on runs that weren't added for it."]}}